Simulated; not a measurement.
{"formula": "CaRuAsF", "space_group": "P4/nmm", "property": "phonon-limited electrical resistivity", "method": {"name": "Harmonic phonons and their coupling to the electrons by linear response in r²SCAN, without spin–orbit coupling, and then the Boltzmann equation, whose result our own script scales to the converged plasma energy", "program": "dft", "known_error": "In our tests it gave 0.35 to 1.6 times the measured resistivities of 37 compounds, and typically 0.85 times."}, "notes": ["The mesh of phonons stands for a supercell 11 Å wide. The electrons' smearing of 0.4 eV, with which the phonons were calculated, can hide a weak charge-density wave. For the sums over the Fermi surface, the phonons and their coupling were interpolated onto a much denser mesh.", "The resistivity that is given without an axis is the inverse of the conductivity's mean over directions, the mean free path is a mean too, and the plasma energy a root mean square.", "In our tests on 20 superconductors, λ in r²SCAN was typically 1.5 times the value inferred from experiment."], "caution": "Some of these results are doubtful; see the notes after them.", "structure": {"origin_choice": 2, "cell": {"a": 4.053, "c": 8.082}, "sites": [["Ca", "2c", 0.25, 0.25, 0.3492], ["Ru", "2a", 0.75, 0.25, 0], ["As", "2c", 0.25, 0.25, 0.8367], ["F", "2b", 0.75, 0.25, 0.5]], "relaxed_in": "r²SCAN", "starting_structure": "a calculated one, made by putting other elements into a structure from the Materials Project or the Crystallography Open Database and relaxing it with the learned potential PET-OMat"}, "values": {"resistivity_300K_microohm_cm": 29, "resistivity_by_axis_300K_microohm_cm": {"a": 20, "c": 9000}, "resistivity_rise_300K_percent_per_K": 0.37, "resistivity_77K_microohm_cm": 4.5, "resistivity_of_8nm_wire_along_best_of_three_axes_300K_microohm_cm": 37, "current_weighted_mean_free_path_300K_nm": 12, "drude_lifetime_300K_fs": 24, "electronic_thermal_conductivity_by_wiedemann_franz_300K_W_per_m_K": 25, "plasma_energy_eV": 2.7, "plasma_energy_by_axis_eV": {"a": 3.3, "c": 0.16}, "root_mean_square_fermi_speed_1e6_m_per_s": 0.44, "states_of_both_spins_at_fermi_level_per_eV_per_atom": 0.23, "electron_phonon_coupling_lambda": 0.19, "transport_electron_phonon_coupling": 0.19, "phonon_energy_below_which_half_of_the_transport_coupling_lies_meV": 19, "phonon_energy_below_which_half_of_the_resistivity_at_77K_lies_meV": 11}, "ground_state": {"method": "r²SCAN", "program": "dft", "energy_above_hull_meV_per_atom": 0, "magnetic_order": "none"}, "notes_on_the_results": {"notes": ["In μΩ cm, the resistivity is 1207 times the transport coupling, λ_tr, over the square of the plasma energy in eV, times 0.95 for how fully 300 K excites the phonons, and times 0.97 for the rest: the current favours the states that scatter least, and the bands change within kT of the Fermi level. The rise with temperature and the value at 77 K are by Ziman's formula, which at 77 K lay 10 to 80% above the full Boltzmann equation in our tests.", "The wire is a square one along a, the best of three directions at right angles, whose walls scatter every electron diffusely. Wires in other directions may differ: in our two tests on cubic metals, they gave up to 7% more in NiAl, and about twice as much in ReO₃.", "The mean free path isn't scaled to the converged plasma energy, and its convergence with the mesh for the Fermi surface wasn't checked. With an eighth of the points on the mesh for the Fermi surface, the resistivity comes out 3% lower, and changes by up to 4% along single directions, and the wire's differs by 2%. The full mesh's density of states is within 3% of the converged one. The phonons' own mesh wasn't refined. At q = (0, 0, 0.5), q = (0.5, 0, 0.5) and q = (0.5, 0.5, 0.5) in the reciprocal axes of the cell that is given, where a distortion would double the primitive cell, the phonons are merely interpolated, so an instability there could be missed."]}, "run_times": {"this_property": ["r²SCAN single point, 2 runs (8 atoms): 8 s (64 k-points) and 19 s (648 k-points) on 4 vCPUs (Intel Xeon).", "r²SCAN relaxation (8 atoms, 294 k-points, 5 steps): 22 s on 4 vCPUs (Intel Xeon).", "r²SCAN relaxation (8 atoms, 648 k-points, 5 steps): 13 s on 16 vCPUs (Intel Xeon).", "r²SCAN DFPT electron–phonon coupling with its ground state, Boltzmann resistivity and Eliashberg equations (8 atoms, 216 k-points, 8-point q-mesh, 4,096-point fine k- and q-mesh): 50 min on 16 vCPUs (Intel Xeon).", "Together these used 14 vCPU-hours."]}}